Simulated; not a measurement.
{"formula": "SrB2S4", "space_group": "R-3", "property": "Seebeck coefficient against doping and temperature", "of": {"carriers": "holes"}, "method": {"name": "Boltzmann equation at a constant relaxation time, on r²SCAN's bands with spin–orbit coupling", "program": "The DFT code and BoltzTraP2 26.3.1", "known_error": "In our only tests with gaps over 1 eV in r²SCAN, on three oxides and TiCoSb, whose gaps reach 2.2 eV, it fell short of all 14 measured coefficients, typically by a third."}, "notes": ["BoltzTraP2 interpolated the bands from 145 k-points that symmetry leaves distinct, and misses further points near the edges by about 3 meV.", "Each mass is that of one parabolic band with as many holes and the same conductivity or Seebeck coefficient.", "The values without an axis are for grains of all orientations side by side.", "While one sign of carrier conducts, the coefficient depends on how the relaxation time changes with energy, and not on its length. The second set of values has scattering in proportion to the density of states, which in doped crystals missed measurements by more, nearly always falling short, and sometimes had the wrong sign.", "Doping only moves the Fermi level in the static crystal's bands, which is crude at 10²¹ per cm³. Phonon drag and polarons are left out, and whether the crystal can be so doped or so heated isn't calculated.", "The remaining notes are on the crystal's structure and ground state.", "A real form can lie above another if it is made at high pressure or temperature. DFT can also misrank two forms, as r²SCAN puts rutile above anatase, and hcp Co above bcc.", "The gap in r²SCAN is typically 20 to 30% too narrow, by our tests."], "caution": "Some of these results are doubtful; see the notes after them.", "values": {"net_doping_per_cm3": [1e+18, 1e+19, 1e+20, 1e+21], "seebeck_coefficient_microvolt_per_K": {"300 K": [732, 533, 336, 145], "600 K": [790, 592, 394, 196], "900 K": [821, 622, 424, 225]}, "seebeck_coefficient_with_scattering_by_density_of_states_microvolt_per_K": {"300 K": [685, 487, 292, 114], "600 K": [767, 568, 371, 178], "900 K": [807, 609, 411, 214]}, "seebeck_coefficient_by_axis_microvolt_per_K": {"a": {"300 K": [742, 543, 345, 149], "600 K": [795, 597, 398, 200], "900 K": [826, 628, 429, 230]}, "c": {"300 K": [720, 522, 325, 139], "600 K": [784, 585, 387, 190], "900 K": [814, 615, 417, 218]}}, "conductivity_over_relaxation_time_1e18_per_ohm_m_s": {"300 K": [0.0079, 0.079, 0.78, 6.8], "600 K": [0.0054, 0.054, 0.54, 4.9], "900 K": [0.0041, 0.041, 0.41, 3.8]}, "conductivity_over_relaxation_time_by_axis_1e18_per_ohm_m_s": {"a": {"300 K": [0.0065, 0.065, 0.64, 5.9], "600 K": [0.0047, 0.047, 0.46, 4.3], "900 K": [0.0036, 0.036, 0.36, 3.4]}, "c": {"300 K": [0.011, 0.11, 1.1, 8.8], "600 K": [0.0069, 0.069, 0.69, 6.2], "900 K": [0.0051, 0.051, 0.51, 4.7]}}, "fermi_level_below_the_valence_band_top_eV": {"300 K": [-0.16, -0.1, -0.04, 0.03], "600 K": [-0.38, -0.26, -0.14, -0.01], "900 K": [-0.62, -0.44, -0.26, -0.07]}, "conductivity_mass_in_electron_masses": {"300 K": [3.5, 3.6, 3.6, 4.1], "600 K": [5.2, 5.2, 5.3, 5.7], "900 K": [6.9, 6.9, 6.9, 7.4]}, "seebeck_mass_in_electron_masses": {"300 K": [6.3, 6.3, 6.3, 5.8], "600 K": [5.0, 5.0, 4.9, 4.6], "900 K": [4.2, 4.2, 4.2, 4.0]}, "highest_power_factor_over_relaxation_time_1e10_W_per_m_K2_s": {"300 K": 15, "600 K": 19, "900 K": 19}, "doping_at_that_power_factor_per_cm3": {"300 K": 7e+20, "600 K": 1e+21, "900 K": 1e+21}, "seebeck_coefficient_at_that_power_factor_microvolt_per_K": {"300 K": 179, "600 K": 196, "900 K": 225}, "gap_of_these_bands_eV": 3.31}, "structure": {"cell": {"a": 8.687, "c": 21.778}, "sites": [["Sr", "3a", 0, 0, 0], ["Sr", "6c", 0, 0, 0.1937], ["B", "18f", 0.0333, 0.2159, 0.5816], ["S", "18f", 0.0353, 0.2305, 0.4146], ["S", "18f", 0.0437, 0.28, 0.9072]], "relaxed_in": "r²SCAN", "starting_structure": "a measured one from the Crystallography Open Database"}, "ground_state": {"method": "r²SCAN", "program": "dft", "energy_above_hull_meV_per_atom": 13, "magnetic_order": "none"}, "notes_on_the_results": {"notes": ["The bands have a gap of 3.31 eV, against a gap of 3.32 eV without spin–orbit coupling.", "Within 0.3 eV of their top, the valence bands have maxima at the zone-boundary point k = (0, 0.5, 1) (3 valleys), at a point near k = (0.57, −0.42, 0.83) (6 valleys, 0.05 eV lower), at the zone-boundary point k = (0, 0.5, 1) (3 valleys, 0.16 eV lower) and at a point near k = (0.57, −0.07, 0.08) (6 valleys, 0.17 eV lower). Here k is in the reciprocal axes of the conventional cell. Valleys with a barrier of under 15 meV between them count as one.", "The highest power factor is sought among the dopings of 10¹⁷ to 10²¹ per cm³ that give the coefficient the carriers' own sign, and leave the Fermi level within 0.5 eV of the gap. At 600 and 900 K it is still rising at one of those limits.", "The remaining notes are on the crystal's structure and ground state.", "The crystal lies 13 meV per atom above another structure of this formula, a measured one (COD 4027828) in space group P2_1/c."]}, "run_times": {"this_property": ["r²SCAN+SOC single point with band energies, 3 runs (21 atoms, 3×3×3 k-mesh): from 31 s (bands at 18 k-points) to 2.2 min (bands at 131 k-points) on 16 vCPUs (Intel Xeon), summing to 3.5 min.", "BoltzTraP2, band interpolation and Boltzmann transport (21 atoms, 16 bands, 145 irreducible k-points): 7 s on 4 vCPUs (AMD EPYC).", "BoltzTraP2, band interpolation and search for valleys (21 atoms, 16 bands, 145 irreducible k-points): 3 s on 4 vCPUs (AMD EPYC).", "Together these used 57 vCPU-minutes."]}}